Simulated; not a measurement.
{"series": "Ta on Cd's site in different crystals", "what_changes": "the host, in order of its band gap", "about": "These values are gathered from the members' own records, and the series may have further members that aren't given here. A pair of members is compared in the methods that have both. The methods disagree on it if two put it in opposite orders, each by more than any stated margin, and it's otherwise too close to tell if one is within that margin. Signs are counted likewise. A percentage is null where the mean size is within the margin. Agreement between methods doesn't show that they're right.", "quantities": [{"quantity": "formation energy from the elements at 0 K, with the Fermi level in mid-gap, in eV", "methods_and_checks": ["The guest comes from its element at 0 K, and any atom that it replaces returns to its own, so no compound limits their chemical potentials. The Fermi level is in the middle of HSE06's gap, and each method has its own lowest charge there. The elements have r²SCAN's structures and magnetic orders in each method, but for weak moments and moves worth under 0.05 eV, and any change that r²SCAN found in a larger supercell is added in each. Unless it's noted otherwise, the r²SCAN and rev-vdW-DF2 values are VASP's, shifted by our DFT code's difference from it on single points in r²SCAN. The HSE06 value comes from the same code and supercells as its levels, with no dispersion forces. The rev-vdW-DF2 value comes from single points in VASP on r²SCAN's structures and spins, at each charge within 0.5 eV of the lowest in r²SCAN. HSE06's and rev-vdW-DF2's formation energies haven't been checked against measurements."], "members": [{"member": "CdSe (P6_3mc)", "note": "The charge in mid-gap is +2 in r²SCAN+rVV10, +2 in HSE06, +3 in rev-vdW-DF2. HSE06's value rests on elemental Ta, and a hybrid is poorly suited to a metal with partly filled d bands.", "r²SCAN+rVV10": 1.28, "HSE06": 1.16, "rev-vdW-DF2": 1.27}, {"member": "CdTe (F-43m)", "r²SCAN+rVV10": 2.37, "rev-vdW-DF2": 2.63}, {"member": "CdS (F-43m)", "note": "HSE06's value rests on elemental Ta, and a hybrid is poorly suited to a metal with partly filled d bands.", "r²SCAN": 0.29, "HSE06": 0.33, "rev-vdW-DF2": 0.4}, {"member": "CdS (P6_3mc)", "note": "HSE06's value rests on elemental Ta, and a hybrid is poorly suited to a metal with partly filled d bands.", "r²SCAN+rVV10": 0.65, "HSE06": 0.53, "rev-vdW-DF2": 0.75}, {"member": "Mg3CdTe4 (P-43m)", "note": "HSE06's value rests on elemental Ta, and a hybrid is poorly suited to a metal with partly filled d bands.", "r²SCAN+rVV10": 2.8, "HSE06": 2.72, "rev-vdW-DF2": 3.1}], "agreement": {"margin": 0.1, "all methods": {"on_each_member's_sign": {"agree": 5, "disagree": 0}, "on_each_pair's_order": {"agree": 9, "disagree": 0}}, "r²SCAN+rVV10 against rev-vdW-DF2": {"on_each_member's_sign": {"agree": 4, "disagree": 0}, "on_each_pair's_order": {"agree": 6, "disagree": 0}, "mean_difference": -0.163, "mean_absolute_difference_as_percent_of_the_mean_size": 8.6, "mean_absolute_difference_in_changes_between_members_as_percent_of_their_mean_size": 13.0}, "HSE06 against rev-vdW-DF2": {"on_each_member's_sign": {"agree": 4, "disagree": 0}, "on_each_pair's_order": {"agree": 6, "disagree": 0}, "mean_difference": -0.195, "mean_absolute_difference_as_percent_of_the_mean_size": 14.1, "mean_absolute_difference_in_changes_between_members_as_percent_of_their_mean_size": 12.1}}}, {"quantity": "the donor level, at which it stops being positive, in eV below the conduction-band bottom", "methods_and_checks": ["Each member is one guest atom in a supercell at one k-point, corrected for the cell's size, and usually by a larger cell in r²SCAN, which in narrow gaps has four. With VASP its structures were searched for in PBEsol and relaxed in r²SCAN, with rVV10 where that is named. The hybrids HSE06 and DD-RSH-CAM, in our DFT code, start mainly from those and from each other's, and r²SCAN's levels are set against HSE06's band edges, so the three aren't independent. Spin–orbit coupling is left out. Where an element has several sites, members may be on different ones. A value that isn't settled is left out, and the members' own records have further doubts. On 104 measured levels r²SCAN was 14% of the gap off on average, which passed our mark. It missed on 3d metals on a site and in Ge. On 105 measured levels HSE06 was 13% of the gap off on average, which passed our mark. It missed on 3d metals on a site, on interstitials and in Ge. On 98 measured levels DD-RSH-CAM was 16% of the gap off on average, which passed our mark. It missed on 3d metals on a site, on interstitials, in Ge, on single acceptors, on interstitial hydrogen and on 3d metals. The tests of the method as it's run here weren't blind: the calculation, and our rules for which values count, were refined after results on those cases had been seen, though nothing was fitted to them. In earlier blind tests against measurement, all three passed our mark on hydrogen and missed it on single donors, and r²SCAN passed it on 3d metals and missed it on single acceptors. A level in the gap is never negative, so the tally of signs says nothing here."], "members": [{"member": "CdTe (F-43m)", "note": "It isn't settled in r²SCAN+rVV10 and HSE06.", "DD-RSH-CAM": 0.04}, {"member": "Mg3CdTe4 (P-43m)", "r²SCAN+rVV10": 0.53, "HSE06": 0.62, "DD-RSH-CAM": 0.95}]}]}